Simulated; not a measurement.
{"series": "A free film of a compound in the phase monoclinic (P2₁/c) with (111) faces, 6 layers of cations thick, at its crystal's own lattice, bare, doped with 1 × (2 N for O and 1 O vacancy) in the cell", "what_changes": "the compound", "about": "These values are gathered from the members' own records, and the series may have further members that aren't given here. A pair of members is compared in the methods that have both. The methods disagree on it if two put it in opposite orders, each by more than any stated margin, and it's otherwise too close to tell if one is within that margin. Signs are counted likewise. A percentage is null where the mean size is within the margin. Agreement between methods doesn't show that they're right.", "quantities": [{"quantity": "the segregation energy from the middle to the top layer, in eV for each atom of the first-named dopant", "methods_and_checks": ["Single points, in VASP unless another code is named, on r²SCAN+rVV10 structures that the learned potential PET-MAD searched, at 0 K with static nuclei. One-shot HSE06 is HSE06's energy and levels on r²SCAN+rVV10's orbitals, without self-consistency. Each member is in the lowest form that was found to keep its phase and its dopants' depth, and their sites in those needn't be alike. r²SCAN+rVV10's segregation energies, against 4 estimated from annealed surfaces (Y in ZrO2 and Al2O3, Ca in MgO and Mg in Al2O3): 143% off on average (our mark is 50%), and 3 are too large in size; 4 of 4 have the right sign. This missed our marks. Their trends across dopants, and the solution energies, are unchecked. A search with twice the effort, from another seed, found a lower form, by over 0.05 eV a cell, in 3 of 35 of the dopants' depths that keep their phase. The largest gain was 1.05 eV a cell, or 70% of their mean solution energy."], "members": [{"member": "HfO2", "note": "Its record lists doubts. With the dopants in the second layer, the O vacancy has ended at or partly at the top face, so the values there include its own segregation.", "r²SCAN+rVV10": -0.643, "r²SCAN": -0.595, "PBEsol": -0.562, "LDA": -0.637, "one-shot HSE06": -0.558}, {"member": "ZrO2", "note": "Its record lists doubts. With the dopants in the second layer, the O vacancy has ended at or partly at the top face, so the values there include its own segregation.", "r²SCAN+rVV10": -0.571, "r²SCAN": -0.531, "PBEsol": -0.506, "LDA": -0.572, "one-shot HSE06": -0.506}, {"member": "Hf0.5Zr0.5O2", "note": "Its record lists doubts.", "r²SCAN+rVV10": -0.599, "r²SCAN": -0.553, "PBEsol": -0.533, "LDA": -0.605, "one-shot HSE06": -0.521}], "agreement": {"margin": 0.03, "all methods": {"on_each_member's_sign": {"agree": 3, "disagree": 0}, "on_each_pair's_order": {"agree": 1, "disagree": 0, "too_close_to_tell": 2}}, "r²SCAN against r²SCAN+rVV10": {"on_each_member's_sign": {"agree": 3, "disagree": 0}, "on_each_pair's_order": {"agree": 2, "disagree": 0, "too_close_to_tell": 1}, "mean_difference": 0.0447, "mean_absolute_difference_as_percent_of_the_mean_size": 7.4, "mean_absolute_difference_in_changes_between_members_as_percent_of_their_mean_size": 11.1}, "PBEsol against r²SCAN+rVV10": {"on_each_member's_sign": {"agree": 3, "disagree": 0}, "on_each_pair's_order": {"agree": 1, "disagree": 0, "too_close_to_tell": 2}, "mean_difference": 0.0707, "mean_absolute_difference_as_percent_of_the_mean_size": 11.7, "mean_absolute_difference_in_changes_between_members_as_percent_of_their_mean_size": 22.2}, "LDA against r²SCAN+rVV10": {"on_each_member's_sign": {"agree": 3, "disagree": 0}, "on_each_pair's_order": {"agree": 2, "disagree": 0, "too_close_to_tell": 1}, "mean_difference": -0.000333, "mean_absolute_difference_as_percent_of_the_mean_size": 0.7, "mean_absolute_difference_in_changes_between_members_as_percent_of_their_mean_size": 16.7}, "one-shot HSE06 against r²SCAN+rVV10": {"on_each_member's_sign": {"agree": 3, "disagree": 0}, "on_each_pair's_order": {"agree": 2, "disagree": 0, "too_close_to_tell": 1}, "mean_difference": 0.076, "mean_absolute_difference_as_percent_of_the_mean_size": 12.6, "mean_absolute_difference_in_changes_between_members_as_percent_of_their_mean_size": 27.8}}}, {"quantity": "the segregation energy from the middle to the second layer, in eV for each atom of the first-named dopant", "methods_and_checks": ["Single points, in VASP unless another code is named, on r²SCAN+rVV10 structures that the learned potential PET-MAD searched, at 0 K with static nuclei. One-shot HSE06 is HSE06's energy and levels on r²SCAN+rVV10's orbitals, without self-consistency. Each member is in the lowest form that was found to keep its phase and its dopants' depth, and their sites in those needn't be alike. r²SCAN+rVV10's segregation energies, against 4 estimated from annealed surfaces (Y in ZrO2 and Al2O3, Ca in MgO and Mg in Al2O3): 143% off on average (our mark is 50%), and 3 are too large in size; 4 of 4 have the right sign. This missed our marks. Their trends across dopants, and the solution energies, are unchecked. A search with twice the effort, from another seed, found a lower form, by over 0.05 eV a cell, in 3 of 35 of the dopants' depths that keep their phase. The largest gain was 1.05 eV a cell, or 70% of their mean solution energy."], "members": [{"member": "HfO2", "note": "Its record lists doubts. With the dopants in the second layer, the O vacancy has ended at or partly at the top face, so the values there include its own segregation.", "r²SCAN+rVV10": -0.389, "r²SCAN": -0.375, "PBEsol": -0.36, "LDA": -0.362, "one-shot HSE06": -0.373}, {"member": "ZrO2", "note": "Its record lists doubts. With the dopants in the second layer, the O vacancy has ended at or partly at the top face, so the values there include its own segregation.", "r²SCAN+rVV10": -0.393, "r²SCAN": -0.381, "PBEsol": -0.362, "LDA": -0.359, "one-shot HSE06": -0.377}, {"member": "Hf0.5Zr0.5O2", "note": "Its record lists doubts.", "r²SCAN+rVV10": -0.395, "r²SCAN": -0.381, "PBEsol": -0.365, "LDA": -0.36, "one-shot HSE06": -0.373}], "agreement": {"margin": 0.03, "all methods": {"on_each_member's_sign": {"agree": 3, "disagree": 0}, "on_each_pair's_order": {"agree": 0, "disagree": 0, "too_close_to_tell": 3}}, "r²SCAN against r²SCAN+rVV10": {"on_each_member's_sign": {"agree": 3, "disagree": 0}, "on_each_pair's_order": {"agree": 0, "disagree": 0, "too_close_to_tell": 3}, "mean_difference": 0.0133, "mean_absolute_difference_as_percent_of_the_mean_size": 3.4, "mean_absolute_difference_in_changes_between_members_as_percent_of_their_mean_size": null}, "PBEsol against r²SCAN+rVV10": {"on_each_member's_sign": {"agree": 3, "disagree": 0}, "on_each_pair's_order": {"agree": 0, "disagree": 0, "too_close_to_tell": 3}, "mean_difference": 0.03, "mean_absolute_difference_as_percent_of_the_mean_size": 7.6, "mean_absolute_difference_in_changes_between_members_as_percent_of_their_mean_size": null}, "LDA against r²SCAN+rVV10": {"on_each_member's_sign": {"agree": 3, "disagree": 0}, "on_each_pair's_order": {"agree": 0, "disagree": 0, "too_close_to_tell": 3}, "mean_difference": 0.032, "mean_absolute_difference_as_percent_of_the_mean_size": 8.2, "mean_absolute_difference_in_changes_between_members_as_percent_of_their_mean_size": null}, "one-shot HSE06 against r²SCAN+rVV10": {"on_each_member's_sign": {"agree": 3, "disagree": 0}, "on_each_pair's_order": {"agree": 0, "disagree": 0, "too_close_to_tell": 3}, "mean_difference": 0.018, "mean_absolute_difference_as_percent_of_the_mean_size": 4.6, "mean_absolute_difference_in_changes_between_members_as_percent_of_their_mean_size": null}}}, {"quantity": "the segregation energy from the second to the top layer, in eV for each atom of the first-named dopant", "methods_and_checks": ["Single points, in VASP unless another code is named, on r²SCAN+rVV10 structures that the learned potential PET-MAD searched, at 0 K with static nuclei. One-shot HSE06 is HSE06's energy and levels on r²SCAN+rVV10's orbitals, without self-consistency. Each member is in the lowest form that was found to keep its phase and its dopants' depth, and their sites in those needn't be alike. r²SCAN+rVV10's segregation energies, against 4 estimated from annealed surfaces (Y in ZrO2 and Al2O3, Ca in MgO and Mg in Al2O3): 143% off on average (our mark is 50%), and 3 are too large in size; 4 of 4 have the right sign. This missed our marks. Their trends across dopants, and the solution energies, are unchecked. A search with twice the effort, from another seed, found a lower form, by over 0.05 eV a cell, in 3 of 35 of the dopants' depths that keep their phase. The largest gain was 1.05 eV a cell, or 70% of their mean solution energy."], "members": [{"member": "HfO2", "note": "Its record lists doubts. With the dopants in the second layer, the O vacancy has ended at or partly at the top face, so the values there include its own segregation.", "r²SCAN+rVV10": -0.253, "r²SCAN": -0.221, "PBEsol": -0.202, "LDA": -0.274, "one-shot HSE06": -0.185}, {"member": "ZrO2", "note": "Its record lists doubts. With the dopants in the second layer, the O vacancy has ended at or partly at the top face, so the values there include its own segregation.", "r²SCAN+rVV10": -0.179, "r²SCAN": -0.15, "PBEsol": -0.144, "LDA": -0.214, "one-shot HSE06": -0.129}, {"member": "Hf0.5Zr0.5O2", "note": "Its record lists doubts.", "r²SCAN+rVV10": -0.205, "r²SCAN": -0.172, "PBEsol": -0.168, "LDA": -0.245, "one-shot HSE06": -0.148}], "agreement": {"margin": 0.03, "all methods": {"on_each_member's_sign": {"agree": 3, "disagree": 0}, "on_each_pair's_order": {"agree": 1, "disagree": 0, "too_close_to_tell": 2}}, "r²SCAN against r²SCAN+rVV10": {"on_each_member's_sign": {"agree": 3, "disagree": 0}, "on_each_pair's_order": {"agree": 2, "disagree": 0, "too_close_to_tell": 1}, "mean_difference": 0.0313, "mean_absolute_difference_as_percent_of_the_mean_size": 14.8, "mean_absolute_difference_in_changes_between_members_as_percent_of_their_mean_size": 5.4}, "PBEsol against r²SCAN+rVV10": {"on_each_member's_sign": {"agree": 3, "disagree": 0}, "on_each_pair's_order": {"agree": 2, "disagree": 0, "too_close_to_tell": 1}, "mean_difference": 0.041, "mean_absolute_difference_as_percent_of_the_mean_size": 19.3, "mean_absolute_difference_in_changes_between_members_as_percent_of_their_mean_size": 21.6}, "LDA against r²SCAN+rVV10": {"on_each_member's_sign": {"agree": 3, "disagree": 0}, "on_each_pair's_order": {"agree": 1, "disagree": 0, "too_close_to_tell": 2}, "mean_difference": -0.032, "mean_absolute_difference_as_percent_of_the_mean_size": 15.1, "mean_absolute_difference_in_changes_between_members_as_percent_of_their_mean_size": 25.7}, "one-shot HSE06 against r²SCAN+rVV10": {"on_each_member's_sign": {"agree": 3, "disagree": 0}, "on_each_pair's_order": {"agree": 2, "disagree": 0, "too_close_to_tell": 1}, "mean_difference": 0.0583, "mean_absolute_difference_as_percent_of_the_mean_size": 27.5, "mean_absolute_difference_in_changes_between_members_as_percent_of_their_mean_size": 24.3}}}, {"quantity": "the solution energy in the middle, against free NH3 and H2O at 0 K, in eV for each atom of the first-named dopant", "methods_and_checks": ["Single points, in VASP unless another code is named, on r²SCAN+rVV10 structures that the learned potential PET-MAD searched, at 0 K with static nuclei. One-shot HSE06 is HSE06's energy and levels on r²SCAN+rVV10's orbitals, without self-consistency. Each member is in the lowest form that was found to keep its phase and its dopants' depth, and their sites in those needn't be alike. r²SCAN+rVV10's segregation energies, against 4 estimated from annealed surfaces (Y in ZrO2 and Al2O3, Ca in MgO and Mg in Al2O3): 143% off on average (our mark is 50%), and 3 are too large in size; 4 of 4 have the right sign. This missed our marks. Their trends across dopants, and the solution energies, are unchecked. A search with twice the effort, from another seed, found a lower form, by over 0.05 eV a cell, in 3 of 35 of the dopants' depths that keep their phase. The largest gain was 1.05 eV a cell, or 70% of their mean solution energy."], "members": [{"member": "HfO2", "note": "Its record lists doubts. With the dopants in the second layer, the O vacancy has ended at or partly at the top face, so the values there include its own segregation.", "r²SCAN+rVV10": 3.405, "r²SCAN": 3.318, "PBEsol": 3.012, "LDA": 3.273, "one-shot HSE06": 3.047}, {"member": "ZrO2", "note": "Its record lists doubts. With the dopants in the second layer, the O vacancy has ended at or partly at the top face, so the values there include its own segregation.", "r²SCAN+rVV10": 3.259, "r²SCAN": 3.183, "PBEsol": 2.9, "LDA": 3.163, "one-shot HSE06": 2.957}, {"member": "Hf0.5Zr0.5O2", "note": "Its record lists doubts.", "r²SCAN+rVV10": 3.324, "r²SCAN": 3.243, "PBEsol": 2.949, "LDA": 3.206, "one-shot HSE06": 2.991}], "agreement": {"margin": 0.03, "all methods": {"on_each_member's_sign": {"agree": 3, "disagree": 0}, "on_each_pair's_order": {"agree": 3, "disagree": 0}}, "r²SCAN against r²SCAN+rVV10": {"on_each_member's_sign": {"agree": 3, "disagree": 0}, "on_each_pair's_order": {"agree": 3, "disagree": 0}, "mean_difference": -0.0813, "mean_absolute_difference_as_percent_of_the_mean_size": 2.4, "mean_absolute_difference_in_changes_between_members_as_percent_of_their_mean_size": 7.5}, "PBEsol against r²SCAN+rVV10": {"on_each_member's_sign": {"agree": 3, "disagree": 0}, "on_each_pair's_order": {"agree": 3, "disagree": 0}, "mean_difference": -0.376, "mean_absolute_difference_as_percent_of_the_mean_size": 11.3, "mean_absolute_difference_in_changes_between_members_as_percent_of_their_mean_size": 23.3}, "LDA against r²SCAN+rVV10": {"on_each_member's_sign": {"agree": 3, "disagree": 0}, "on_each_pair's_order": {"agree": 3, "disagree": 0}, "mean_difference": -0.115, "mean_absolute_difference_as_percent_of_the_mean_size": 3.5, "mean_absolute_difference_in_changes_between_members_as_percent_of_their_mean_size": 24.7}, "one-shot HSE06 against r²SCAN+rVV10": {"on_each_member's_sign": {"agree": 3, "disagree": 0}, "on_each_pair's_order": {"agree": 3, "disagree": 0}, "mean_difference": -0.331, "mean_absolute_difference_as_percent_of_the_mean_size": 9.9, "mean_absolute_difference_in_changes_between_members_as_percent_of_their_mean_size": 38.4}}}, {"quantity": "the solution energy in the top layer, against free NH3 and H2O at 0 K, in eV for each atom of the first-named dopant", "methods_and_checks": ["Single points, in VASP unless another code is named, on r²SCAN+rVV10 structures that the learned potential PET-MAD searched, at 0 K with static nuclei. One-shot HSE06 is HSE06's energy and levels on r²SCAN+rVV10's orbitals, without self-consistency. Each member is in the lowest form that was found to keep its phase and its dopants' depth, and their sites in those needn't be alike. r²SCAN+rVV10's segregation energies, against 4 estimated from annealed surfaces (Y in ZrO2 and Al2O3, Ca in MgO and Mg in Al2O3): 143% off on average (our mark is 50%), and 3 are too large in size; 4 of 4 have the right sign. This missed our marks. Their trends across dopants, and the solution energies, are unchecked. A search with twice the effort, from another seed, found a lower form, by over 0.05 eV a cell, in 3 of 35 of the dopants' depths that keep their phase. The largest gain was 1.05 eV a cell, or 70% of their mean solution energy."], "members": [{"member": "HfO2", "note": "Its record lists doubts. With the dopants in the second layer, the O vacancy has ended at or partly at the top face, so the values there include its own segregation.", "r²SCAN+rVV10": 2.762, "r²SCAN": 2.723, "PBEsol": 2.45, "LDA": 2.636, "one-shot HSE06": 2.488}, {"member": "ZrO2", "note": "Its record lists doubts. With the dopants in the second layer, the O vacancy has ended at or partly at the top face, so the values there include its own segregation.", "r²SCAN+rVV10": 2.688, "r²SCAN": 2.652, "PBEsol": 2.394, "LDA": 2.591, "one-shot HSE06": 2.451}, {"member": "Hf0.5Zr0.5O2", "note": "Its record lists doubts.", "r²SCAN+rVV10": 2.725, "r²SCAN": 2.69, "PBEsol": 2.416, "LDA": 2.601, "one-shot HSE06": 2.47}], "agreement": {"margin": 0.03, "all methods": {"on_each_member's_sign": {"agree": 3, "disagree": 0}, "on_each_pair's_order": {"agree": 1, "disagree": 0, "too_close_to_tell": 2}}, "r²SCAN against r²SCAN+rVV10": {"on_each_member's_sign": {"agree": 3, "disagree": 0}, "on_each_pair's_order": {"agree": 3, "disagree": 0}, "mean_difference": -0.0367, "mean_absolute_difference_as_percent_of_the_mean_size": 1.3, "mean_absolute_difference_in_changes_between_members_as_percent_of_their_mean_size": 5.4}, "PBEsol against r²SCAN+rVV10": {"on_each_member's_sign": {"agree": 3, "disagree": 0}, "on_each_pair's_order": {"agree": 2, "disagree": 0, "too_close_to_tell": 1}, "mean_difference": -0.305, "mean_absolute_difference_as_percent_of_the_mean_size": 11.2, "mean_absolute_difference_in_changes_between_members_as_percent_of_their_mean_size": 24.3}, "LDA against r²SCAN+rVV10": {"on_each_member's_sign": {"agree": 3, "disagree": 0}, "on_each_pair's_order": {"agree": 2, "disagree": 0, "too_close_to_tell": 1}, "mean_difference": -0.116, "mean_absolute_difference_as_percent_of_the_mean_size": 4.2, "mean_absolute_difference_in_changes_between_members_as_percent_of_their_mean_size": 39.2}, "one-shot HSE06 against r²SCAN+rVV10": {"on_each_member's_sign": {"agree": 3, "disagree": 0}, "on_each_pair's_order": {"agree": 1, "disagree": 0, "too_close_to_tell": 2}, "mean_difference": -0.255, "mean_absolute_difference_as_percent_of_the_mean_size": 9.4, "mean_absolute_difference_in_changes_between_members_as_percent_of_their_mean_size": 50.0}}}, {"quantity": "the change in the top's vacuum level over the bottom's, with the dopants in the top layer, in eV", "methods_and_checks": ["Single points, in VASP unless another code is named, on r²SCAN+rVV10 structures that the learned potential PET-MAD searched, at 0 K with static nuclei. One-shot HSE06 is HSE06's energy and levels on r²SCAN+rVV10's orbitals, without self-consistency. Each member is in the lowest form that was found to keep its phase and its dopants' depth, and their sites in those needn't be alike. It hasn't been checked against measurements. A search with twice the effort, from another seed, found a lower form, by over 0.05 eV a cell, in 3 of 35 of the dopants' depths that keep their phase. The largest gain was 1.05 eV a cell, or 70% of their mean solution energy. A doped film often has several nearly tied forms, and which is lowest can change the vacuum's step by 1 eV, or as much as its whole size."], "members": [{"member": "HfO2", "note": "Its record lists doubts. With the dopants in the second layer, the O vacancy has ended at or partly at the top face, so the values there include its own segregation.", "r²SCAN+rVV10": -0.72, "r²SCAN": -0.72, "PBEsol": -0.66, "LDA": -0.66}, {"member": "ZrO2", "note": "Its record lists doubts. With the dopants in the second layer, the O vacancy has ended at or partly at the top face, so the values there include its own segregation.", "r²SCAN+rVV10": -0.68, "r²SCAN": -0.68, "PBEsol": -0.63, "LDA": -0.63}, {"member": "Hf0.5Zr0.5O2", "note": "Its record lists doubts.", "r²SCAN+rVV10": -0.77, "r²SCAN": -0.78, "PBEsol": -0.72, "LDA": -0.71}], "agreement": {"margin": 0.05, "all methods": {"on_each_member's_sign": {"agree": 3, "disagree": 0}, "on_each_pair's_order": {"agree": 1, "disagree": 0, "too_close_to_tell": 2}}, "r²SCAN against r²SCAN+rVV10": {"on_each_member's_sign": {"agree": 3, "disagree": 0}, "on_each_pair's_order": {"agree": 1, "disagree": 0, "too_close_to_tell": 2}, "mean_difference": -0.00333, "mean_absolute_difference_as_percent_of_the_mean_size": 0.5, "mean_absolute_difference_in_changes_between_members_as_percent_of_their_mean_size": 11.1}, "PBEsol against r²SCAN+rVV10": {"on_each_member's_sign": {"agree": 3, "disagree": 0}, "on_each_pair's_order": {"agree": 1, "disagree": 0, "too_close_to_tell": 2}, "mean_difference": 0.0533, "mean_absolute_difference_as_percent_of_the_mean_size": 7.4, "mean_absolute_difference_in_changes_between_members_as_percent_of_their_mean_size": 11.1}, "LDA against r²SCAN+rVV10": {"on_each_member's_sign": {"agree": 3, "disagree": 0}, "on_each_pair's_order": {"agree": 1, "disagree": 0, "too_close_to_tell": 2}, "mean_difference": 0.0567, "mean_absolute_difference_as_percent_of_the_mean_size": 7.8, "mean_absolute_difference_in_changes_between_members_as_percent_of_their_mean_size": 11.1}}}]}